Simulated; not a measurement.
{"formula": "CaCdFeF6", "space_group": "P4_2nm", "property": "refractive index and optical absorption", "method": {"name": "r²SCAN+U by independent particles, moved to HSE06's gap, without excitons, local fields, phonons or spin–orbit coupling", "program": "dft", "known_error": "We have no test on magnets, and in our tests on 54 other crystals with direct gaps over 1.2 eV, it missed the refractive index measured below the gap by 3% on average."}, "notes": ["In a magnet one shift for all transitions is crude, and those within an ion's own shell, which colour many such crystals, are missing.", "The onsets share the error of HSE06's gap. In our tests on 44 magnetic insulators of 3d metals, HSE06 missed the measured gap, mostly an edge of absorption, by 0.7 eV on average, and was usually too wide.", "The remaining notes are on the crystal's structure and ground state.", "In our tests on five chlorides and bromides, the gap in r²SCAN with a U was up to 1.5 eV too narrow. We have tested no fluoride, whose gap may be several eV too narrow.", "r²SCAN+U can choose the wrong magnetic order, or give one to a crystal that really has none."], "caution": "Some of these results are doubtful; see the notes after them.", "structure": {"cell": {"a": 4.996, "c": 10.363}, "sites": [["Ca", "2a", 0, 0, 0], ["Cd", "2a", 0, 0, 0.3316], ["Fe", "2a", 0, 0, 0.6659], ["F", "4c", 0.1867, 0.1867, 0.5067], ["F", "4c", 0.1897, 0.1897, 0.8247], ["F", "4c", 0.212, 0.212, 0.1666]], "relaxed_in": "r²SCAN+U (U = 2.5 eV on Fe)", "starting_structure": "a calculated one from the Alexandria database"}, "values": {"refractive_index_at_long_wavelengths": 1.5, "electronic_permittivity": 2.26, "refractive_index_at_589_nm": 1.52, "refractive_index_at_589_nm_by_polarisation": {"across c": 1.51, "along c": 1.53}, "birefringence_at_long_wavelengths": 0.022, "birefringence_at_589_nm": 0.025, "abbe_number": 58, "onset_of_direct_absorption_at_1_per_μm_eV": 5.64, "onset_above_band_gap_eV": 2.97, "onset_of_direct_absorption_at_10_per_μm_eV": 7.26, "direct_absorption_at_589_nm_per_μm": 0, "efficiency_of_an_ideal_solar_cell_0.5_μm_thick_by_direct_absorption_percent": 0.4}, "ground_state": {"method": "r²SCAN+U", "program": "dft", "energy_above_hull_meV_per_atom": 52, "magnetic_order": "ferromagnetic", "kind_of_order_is_decided_in_this_method": false}, "notes_on_the_results": {"notes": ["Every transition is moved up by 0.62 eV, which makes the least direct gap 2.83 eV, as in HSE06. The band gap in HSE06 is 2.67 eV, and without a phonon or the flip of a spin nothing is absorbed between the two.", "The transition across r²SCAN+U's least direct gap, at Γ, is weak: its Kane energy 2|p|²/m is 0.02 eV, as a mean over polarisations (0.00 across c and 0.07 along c). No transition at that point up to 3.0 eV higher has a mean Kane energy of 1 eV.", "Direct absorption that is under 1 per μm, but can still matter in a thick piece, begins at the least direct gap of 2.83 eV.", "Some polarisation reaches 1 per μm at 4.11 eV, but from 4.52 to 5.49 eV none does, and only at 5.67 eV do they all. By axis, it is first reached at 5.67 eV across c and 4.11 eV along c. In between, the strongest absorption falls back to 0.05 per μm, at 4.71 eV.", "Up to 10 eV, the mean ε₂, smoothed by 0.1 eV, has a peak of 1.5 at 8.8 eV.", "Sunlight (AM1.5G) offers 4.3 mA/cm² above the band gap of 2.67 eV, of which a film 500 nm thick on a mirror, with no reflection at its front, absorbs 0.2 by direct transitions. With only the radiative loss of a perfect absorber with that gap, a film's efficiency would be 0.4%.", "A weaker band lies below the main absorption, and the onset at 1 per μm may be either's.", "The remaining notes are on the crystal's structure and ground state.", "The magnetic order is undecided, since the lowest states are too close to rank with confidence.", "The gap depends on the order: in r²SCAN+U and on the same k-points, another state, with opposed spins and no net moment, has a gap that is 0.11 eV wider."]}, "run_times": {"this_property": ["HSE06 single point with band energies (18 atoms, 36 k-points, bands at 4 k-points, spin-polarised): 58 s on 16 vCPUs (Intel Xeon).", "r²SCAN+U single point with independent-particle optics (18 atoms, 144 k-points, 168 bands, k·p interpolation between the k-points, spin-polarised): 4.5 min on 4 vCPUs (Intel Xeon).", "r²SCAN+U single point with independent-particle optics (18 atoms, 144 k-points, 1 k-point for the optics, 47 empty bands, spin-polarised): 4.3 min on 4 vCPUs (Intel Xeon).", "Together these used 51 vCPU-minutes."]}}